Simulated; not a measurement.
{"formula": "Ru2FeSi", "space_group": "Fm-3m", "property": "optical response and colour of a metal", "method": {"name": "r²SCAN", "program": "dft", "known_error": "In our tests on 21 metals, its reflectance near 633 nm missed the measured one by 4 percentage points in the median, but by 19 to 28 in copper, TiN and AuAl₂, and in an earlier test by 38 in VN."}, "notes": ["The spectrum is that of independent particles, without local fields or spin–orbit coupling. The free electrons' damping isn't calculated, but taken as 0.1 eV. The transitions between bands are smeared by 0.1 eV, and their lifetimes, which would smooth peaks and dips, are left out.", "A reflectance is a flat surface's at normal incidence, and the colour is that of its mirror reflection in daylight. They and ε are means over polarisations. The film is free-standing and has that mean ε, and the sunlight is AM1.5G. The sphere is far smaller than the wavelength, and a value for a range is a mean over photon energy.", "These are the figures of the magnetic order that is given, and can change much with that order. The plasma energy and colour can be far off if the moments are false.", "The lowest plasmon is taken as the first energy at which ε₁ rises through zero with an ε₂ under 2, or under 5 if that zero is sharp. The strongest peak of energy loss can lie far higher. Over 8 eV ε₁ often grazes zero, so the plasmon can be many eV wide, and another zero could have counted. Its energy hasn't been tested against measurement.", "The remaining notes are on the crystal's structure and ground state.", "r²SCAN can give a metal moments that are too large, or that the real one lacks, and can choose the wrong order."], "values": {"unscreened_plasma_energy_of_free_electrons_eV": 4.64, "lowest_plasmon_eV": 20.49, "interband_onset_eV": null, "reflectance_percent": {"450 nm": 60, "550 nm": 54, "633 nm": 54, "650 nm": 54}, "permittivity_at_633_nm": {"ε1": 15, "ε2": 27}, "interband_ε2": {"0.5 eV": 25, "0.75 eV": 13, "1 eV": 18, "1.25 eV": 16, "1.5 eV": 14, "2 eV": 26, "3 eV": 23, "5 eV": 9.5}, "colour_CIELAB": {"L*": 78, "a*": 2, "b*": -4, "C*": 4}, "sunlight_absorbed_by_an_opaque_piece_percent": 46, "daylight_through_a_10_nm_film_percent": 16, "absorption_of_a_small_sphere_in_water_um2_per_um3": {"400 to 700 nm": 8.3, "700 to 1350 nm": 4.5}, "mean_interband_ε2_from_800_to_2500_nm": 16}, "structure": {"cell": {"a": 5.872}, "sites": [["Ru", "8c", 0.25, 0.25, 0.25], ["Fe", "4a", 0, 0, 0], ["Si", "4b", 0.5, 0.5, 0.5]], "relaxed_in": "r²SCAN", "starting_structure": "a calculated one from the Materials Project"}, "ground_state": {"method": "r²SCAN", "program": "dft", "energy_above_hull_meV_per_atom": 0, "magnetic_order": "ferromagnetic"}, "notes_on_the_results": {"notes": ["The mean ε₁ first rises through zero at 0.89 eV, but with an ε₂ of 16 that is too damped to count as a plasmon. The lowest zero that is sharp, or has little loss, is the plasmon at 20.49 eV.", "Up to 8 eV, the mean ε₂ of the transitions between bands has local peaks of 32 at 2.7 eV and 7.4 at 6.9 eV. It is already over 1 at 0.3 eV, the lowest energy that is looked at, so no onset is given. A clear window, in which it stays under 1 just above the plasmon, is looked for only where the plasmon lies under 5 eV.", "Between 0.5 and 5 eV, a small sphere of it in water absorbs with its most prominent peak at 0.86 eV, where its cross-section for each volume is 5.9 μm² per μm³ and ε is −2.5 + 16i. By 5 eV that cross-section has risen further, to 56. The sphere's plasmon needs ε₁ near −3.5 and a small ε₂."]}, "run_times": {"this_property": ["r²SCAN single point with independent-particle optics (4 atoms, 16×16×16 k-mesh, 32 empty bands, spin-polarised): 3.0 min on 4 vCPUs (AMD EPYC)."]}}